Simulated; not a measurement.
{"formula": "NpMgPd6", "space_group": "P4/mmm", "property": "relaxed structure and formation energy", "method": {"name": "r²SCAN", "program": "dft", "known_error": "On compounds of Pa to Cm in our tests, with or without rVV10, it missed over 50 measured formation enthalpies by 0.07 to 0.08 eV per atom and 147 volumes by 2.2% on average."}, "notes": ["A learned potential took the relaxation's first steps, and DFT finished it. No distortion of lower symmetry was looked for, except any that an order of spins or orbitals brings, so the crystal may be unstable against one.", "The values with spin–orbit coupling rest on a further run, with no atom moved and the spins started along c. All the others leave it out. With Pa to Cm we haven't tested the coupling's effect on the formation energy against measurement, and it can differ much between functionals and between programs.", "The hull is built from a list of measured and predicted phases of these elements, in the same method. Most of those were relaxed by a learned potential and then loosely by DFT, which in a few left the potential's cell as it was.", "In our tests the cohesive energies of 22 transition metals missed by 0.4 eV per atom on average, and a compound carries its elements' errors in proportion.", "In our tests the cohesive energies of Th to Cm missed by up to 1 eV per atom.", "The states at the Fermi level are averaged over about 0.1 eV.", "A label such as Pd1 counts that element's sites, in the structure's order.", "A partly filled 5f shell has several states in r²SCAN, and a calculation can end in one that is up to 0.1 eV per atom above the lowest, with another gap and another ranking of the magnetic orders. In our tests, r²SCAN's volumes for metals with moments on uranium, plutonium or americium ran from 6% too small to 15% too large.", "The moments on neptunium are the spins alone, without the orbital moment, which opposes the spin and is usually as large or larger. The real moments on neptunium, and their order, may be quite different, and in many such metals they vanish.", "Neptunium has no stable isotope, so this crystal is radioactive.", "DFT can miss strong correlation in the 5f bands of neptunium, so the real states at the Fermi level may be quite different.", "r²SCAN can give a metal moments that are too large, or that the real one lacks, and can choose the wrong order."], "caution": "Some of these results are doubtful; see the notes after them.", "structure": {"cell": {"a": 4.073, "c": 7.896}, "sites": [["Np", "1a", 0, 0, 0], ["Mg", "1b", 0, 0, 0.5], ["Pd", "1c", 0.5, 0.5, 0], ["Pd", "1d", 0.5, 0.5, 0.5], ["Pd", "4i", 0, 0.5, 0.2566]], "relaxed_in": "r²SCAN", "before_relaxation": {"source": "a calculated one from the Alexandria database", "space_group": "P4/mmm", "cell": {"a": 4.086, "c": 7.984}, "sites": [["Np", "1a", 0, 0, 0], ["Mg", "1b", 0, 0, 0.5], ["Pd", "1c", 0.5, 0.5, 0], ["Pd", "1d", 0.5, 0.5, 0.5], ["Pd", "4i", 0, 0.5, 0.2533]]}}, "values": {"formation_energy_eV_per_atom": -0.612, "energy_above_hull_meV_per_atom": 0, "cohesive_energy_eV_per_atom": 4.45, "band_gap_eV": 0.0, "states_at_fermi_level_per_eV_per_atom": 0.46, "unenhanced_sommerfeld_coefficient_mJ_per_K2_per_mol_of_atoms": 1.08, "density_g_per_cm3": 11.41, "volume_Å3_per_atom": 16.38, "magnetic_order": "antiferromagnetic", "kind_of_order_is_decided_in_this_method": false, "net_moment_μB_per_formula_unit": 0.0, "formation_energy_with_spin_orbit_eV_per_atom": -0.617, "band_gap_with_spin_orbit_eV": 0.0, "states_at_fermi_level_with_spin_orbit_per_eV_per_atom": 0.43, "dimensions_of_bonding": 3, "is_polar": false, "nearest_neighbours_Å": {"Mg–Pd": 2.8, "Pd–Pd": 2.8, "Np–Pd": 2.87}, "neighbours": {"Np": "12 Pd (8 at 2.87 and 4 at 2.88 Å) [cuboctahedron]", "Mg": "12 Pd (8 at 2.80 and 4 at 2.88 Å) [cuboctahedron]", "Pd1": "8 Pd at 2.87 Å and 4 Np at 2.88 Å [cuboctahedron]", "Pd2": "8 Pd at 2.80 Å and 4 Mg at 2.88 Å [cuboctahedron]", "Pd3": "2 Mg at 2.80 Å, 8 Pd (2 at 2.80, 2 at 2.87 and 4 at 2.88 Å) and 2 Np at 2.87 Å [cuboctahedron]"}, "shortest_distances_of_other_pairs_Å": {"Np–Mg": 3.95}, "lowest_mixture_of_other_formulas": [{"formula": "Np2MgPd9", "space_group": "P4/mmm", "share_of_atoms": 0.75, "formation_energy_eV_per_atom": -0.645, "structure_is_from": "Alexandria"}, {"formula": "MgPd3", "space_group": "I4/mmm", "share_of_atoms": 0.25, "formation_energy_eV_per_atom": -0.471, "structure_is_from": "the Materials Project"}], "energy_above_that_mixture_meV_per_atom": -10}, "notes_on_the_results": {"notes": ["The formation energy is relative to α-Np, hcp Mg and fcc Pd (ferromagnetic in r²SCAN, unlike the real metal; the moments lower that metal by about 10 meV per Pd atom).", "Another structure of this formula, one built by analogy with a form of LiNpPd₆, in space group P4/mmm too, lies 3 meV per atom above the crystal, which counts as a tie, and has nearly the same volume.", "The relaxed crystal is itself among the listed phases, one from Alexandria.", "Its orders lie further apart than couplings of spins could put them, mostly by their fillings of the 5f orbitals, so the order is in doubt."]}, "run_times": {"relaxation_and_ground_state": ["The learned potential PET-OMat, first guess at the structure, which DFT may not use (8 atoms): 6 s on 4 vCPUs (AMD EPYC).", "r²SCAN single point, 11 runs: from 17 s (8 atoms, 216 k-points, light settings) to 3.3 min (16 atoms, 360 k-points, spin-polarised) on 4 vCPUs, summing to 11 min.", "r²SCAN single point (16 atoms, 144 k-points, spin-polarised, light settings): 77 s on 16 vCPUs (Intel Xeon 6975P-C).", "r²SCAN relaxation, 3 runs (spin-polarised): from 2.4 min (8 atoms, 294 k-points, 6 steps) to 4.6 min (8 atoms, 648 k-points, 5 steps) on 4 vCPUs, summing to 9.9 min.", "r²SCAN single point with band energies (16 atoms, 360 k-points, bands at 160 k-points, spin-polarised): 5.8 min on 4 vCPUs (Intel Xeon Platinum 8488C).", "r²SCAN single point with density of states (16 atoms, 72 k-points, 576-point k-mesh for the density of states, spin-polarised): 1.7 min on 4 vCPUs (AMD EPYC 9R45).", "r²SCAN+SOC single point with density of states (16 atoms, 72 k-points, 576-point k-mesh for the density of states): 41 s on one H100 GPU.", "Together these used 2.2 vCPU-hours and 41 s of an H100."]}}